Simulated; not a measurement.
{"material": "amorphous SiO₂/largely crystalline HfO₂ with an oxide layer of 50% Nb and 50% Ti", "family": "dipole layers between amorphous silica and largely crystalline hafnia", "design": {"dopant": "Nb", "codopant": "Ti", "share": 50}, "added_cations_1e14_per_cm2": {"Nb": 3.63, "Ti": 3.63}, "method": "Learned potentials made this structure. NEP89 quenched the two films, and PET-MAD relaxed them, and then, with every mass set to 25 u, melted the middle of the stack at 5000 K, held it at 3200 K for 4.5 ps, cooled it to 1400 K in 9 ps and then to 100 K, and relaxed it. r²SCAN at 500 eV (PAW, Γ point, dipole correction) then relaxed it for up to 12 steps, towards 0.12 eV/Å. Atoms tagged 0 stayed where the potentials put them, and those tagged 2 moved as one body. The undoped stacks' and crystalline oxides' values were calculated beforehand in the DFT code, with the same PAW files. A threshold shift is the vacuum step of a blank, which is the same stack with a layer of HfO₂, less this stack's.", "check_against_measurements": "This method missed its check: for six elements, differences between mean shifts were 0.32 V off, where 0.25 was allowed and predicting no change gives 0.44. That supports a large change's direction, and not its size. The other quantities are unchecked. No measured shift was compared for Nb. Measured with Ti alone, in other stacks: about +0.25 V for 1 nm of its oxide (Maeng et al., Applied Physics Letters 96, 082905, 2010).", "limits": "There is no silicon channel, gate metal or fixed charge, and the layer was put at the interface by hand. The potentials have no explicit long-range electrostatics. PET-MAD's energies favour large dipoles more than r²SCAN's do, so it probably exaggerates differences between layers. The slab's free faces can set its gap. The melt's height is fixed by an assumed volume for each oxide, which the added thickness mostly repeats.", "note": "This is one small glass. Its step scatters from glass to glass by 0.6 to 1.2 V, depending on the layer, so only the mean of many is a prediction. A state's shares are as the DFT code divides it among the atoms, and another division would give other shares.", "zero_of_the_shifts": "The blank only adds HfO₂ to HfO₂, which should shift nothing, yet its vacuum step lies 0.26 ± 0.05 V from that of the stack with no layer, for an unknown cause. So the zero of these shifts is unsure by about that much, and those from the blank were mostly more negative than the measured ones. This layer's mean shift is negative from the blank and positive from the stack with no layer, so the calculation doesn't show which way it moves a threshold.", "threshold_shift_of_all_cells_V": {"mean": -0.101, "standard_error": 0.06, "cells": 127, "mean_from_the_stack_with_no_layer": 0.162}, "r2SCAN": {"vacuum_step_hafnia_less_silica_eV": -0.38, "slab_gap_eV": 2.532, "highest_filled_state_shares": {"O": 0.95, "Si": 0.0, "Hf": 0.04, "Nb": 0.0, "Ti": 0.01}, "lowest_empty_state_shares": {"O": 0.19, "Si": 0.01, "Hf": 0.0, "Nb": 0.04, "Ti": 0.76}, "threshold_shift_V": -1.205, "largest_force_left_eV_per_angstrom": 0.12, "dopants": {"Nb": {"effective_coordination_number": 4.37, "oxygen_bond_angstrom": 1.903, "share_of_its_oxygens_on_Si": 0.29, "share_of_its_oxygens_on_Hf": 0.53}, "Ti": {"effective_coordination_number": 4.71, "oxygen_bond_angstrom": 1.894, "share_of_its_oxygens_on_Si": 0.16, "share_of_its_oxygens_on_Hf": 0.63}}, "Si_O_Si_bridges": 43, "oxygens_on_one_Si": 10, "O_O_bonds": 0}, "structure_from_the_learned_potentials": {"cell_angstrom": [10.5, 10.5, 29.0], "elements": "O O Si O O O O Si O O O Si O O O Si O Si Si O O O O O O O Si O Si Si O O O Si O O Si O Si O Si O O O O Si O O Si O Si O O O O Si O O Si O O Si Si O O Si Si O Si Si O O O Hf O Hf O Hf Hf Hf Hf Hf O O O O O Hf O O O O O O O Hf O Hf O Hf O Hf O O Hf O Hf O Hf O O O Hf O O O O Hf O O O O O Hf O Hf Hf O O O Hf O Hf O O O O Hf O Hf O O O O Nb Ti O Ti Nb O O O O O O O O Nb O O Ti Nb O O O O Ti O O O", "tags": "01110110011110011111010011011001010100000110011000001100011110110000110111122212122222121112121122212221112212111122212212121121121111112222212111111111111111111111111111", "positions_angstrom": [[8.967, 6.445, 8.136], [8.846, 9.372, 14.679], [2.624, 3.926, 15.356], [4.914, 6.572, 9.832], [9.405, 0.626, 8.022], [5.915, 6.829, 12.105], [9.275, 5.048, 10.284], [9.169, 3.607, 6.267], [5.308, 5.463, 5.308], [5.502, 3.513, 13.084], [7.44, 8.902, 12.506], [6.682, 8.071, 11.338], [3.467, 7.765, 11.679], [7.286, 8.563, 7.9], [1.901, 3.538, 7.549], [0.812, 2.106, 10.914], [8.502, 0.446, 10.595], [2.024, 4.306, 8.93], [9.618, 0.019, 9.489], [2.954, 9.3, 9.59], [4.008, 9.13, 7.389], [3.599, 4.671, 9.051], [6.119, 5.39, 7.741], [0.86, 5.498, 8.81], [3.78, 0.11, 11.513], [7.692, 1.659, 12.976], [3.455, 10.267, 8.384], [1.588, 1.51, 12.205], [3.903, 9.116, 10.894], [6.698, 5.622, 6.189], [3.082, 10.198, 5.227], [0.454, 0.777, 10.044], [2.336, 0.606, 7.56], [7.387, 8.752, 14.128], [7.866, 4.524, 5.842], [2.274, 5.561, 15.29], [9.377, 0.523, 6.395], [7.292, 7.122, 5.834], [1.704, 3.716, 5.946], [3.676, 7.601, 5.093], [1.979, 0.696, 5.966], [0.999, 9.264, 13.512], [5.517, 8.967, 10.64], [3.804, 6.419, 7.273], [4.608, 0.813, 8.907], [3.991, 3.65, 12.515], [6.077, 1.105, 11.011], [8.884, 2.026, 5.943], [8.414, 7.812, 8.81], [9.402, 3.874, 7.852], [4.685, 5.792, 8.464], [0.396, 0.261, 5.818], [1.609, 3.236, 10.081], [2.944, 3.496, 13.766], [2.661, 4.949, 5.384], [9.754, 5.168, 8.757], [0.123, 4.007, 5.585], [10.07, 2.886, 11.588], [7.556, 1.524, 11.343], [3.793, 5.151, 11.92], [7.699, 7.495, 10.236], [7.172, 8.71, 6.266], [8.877, 3.952, 11.371], [3.964, 2.629, 11.224], [8.358, 9.813, 5.897], [4.127, 9.036, 5.772], [3.829, 6.07, 5.69], [2.122, 2.226, 5.39], [4.48, 6.498, 11.417], [4.563, 1.24, 10.603], [5.762, 9.239, 5.6], [9.594, 8.899, 9.236], [7.416, 4.465, 20.315], [7.656, 4.407, 17.158], [9.068, 3.706, 18.366], [3.934, 9.348, 22.372], [0.432, 5.467, 23.852], [2.181, 1.511, 23.475], [3.994, 8.265, 18.67], [7.429, 4.104, 22.382], [5.742, 5.643, 19.807], [2.182, 6.764, 23.48], [9.172, 5.514, 21.9], [7.434, 7.912, 23.907], [9.17, 0.263, 21.889], [0.432, 7.91, 23.902], [3.932, 1.66, 19.887], [0.432, 4.101, 22.377], [7.405, 9.579, 20.259], [8.167, 2.483, 15.808], [5.68, 1.626, 15.093], [5.685, 8.234, 22.091], [2.338, 4.072, 18.548], [2.181, 5.513, 21.896], [9.068, 9.015, 18.464], [0.481, 8.251, 18.619], [7.429, 2.659, 23.904], [7.431, 9.35, 22.372], [9.178, 2.988, 22.088], [9.141, 5.426, 19.744], [9.181, 8.234, 22.088], [0.431, 9.349, 22.373], [7.426, 0.217, 23.846], [0.397, 4.301, 20.213], [5.643, 0.03, 16.432], [0.456, 1.666, 19.846], [9.177, 1.513, 23.474], [5.68, 2.987, 22.09], [2.188, 0.574, 19.836], [5.683, 5.516, 21.898], [7.538, 1.507, 19.669], [6.119, 9.386, 14.823], [0.548, 3.118, 18.349], [3.897, 9.599, 20.182], [3.933, 0.214, 23.845], [2.183, 2.984, 22.085], [0.432, 2.657, 23.897], [9.144, 0.372, 19.712], [5.679, 0.264, 21.886], [3.932, 7.908, 23.902], [3.939, 6.825, 20.105], [2.182, 8.234, 22.088], [0.431, 9.614, 20.247], [5.683, 6.763, 23.485], [2.252, 1.619, 17.835], [4.149, 3.124, 18.315], [5.68, 1.51, 23.475], [7.497, 7.009, 20.228], [4.139, 4.335, 20.168], [0.424, 0.216, 23.845], [5.786, 0.585, 19.72], [5.709, 7.167, 18.354], [2.166, 5.69, 19.758], [10.132, 1.396, 14.308], [8.468, 4.643, 12.776], [0.561, 10.154, 15.924], [7.428, 5.467, 23.862], [9.18, 6.764, 23.484], [3.928, 2.656, 23.904], [3.932, 4.1, 22.379], [2.179, 0.261, 21.892], [1.124, 3.565, 16.034], [3.932, 5.466, 23.854], [8.15, 6.16, 17.989], [6.766, 2.764, 14.267], [2.258, 0.179, 16.699], [7.69, 3.042, 10.768], [7.346, 8.148, 18.89], [9.157, 0.861, 16.039], [0.358, 5.39, 17.858], [3.816, 3.515, 16.319], [6.95, 4.581, 15.12], [9.276, 4.923, 15.766], [9.872, 1.284, 17.682], [1.969, 9.661, 18.332], [3.801, 9.654, 16.68], [0.28, 6.849, 19.972], [1.215, 0.631, 13.821], [2.305, 7.163, 18.302], [7.484, 7.171, 14.487], [10.464, 8.479, 14.829], [0.53, 5.696, 16.07], [7.68, 0.016, 16.658], [5.369, 1.516, 17.831], [5.863, 9.545, 18.322], [5.84, 4.335, 18.112], [8.38, 5.652, 14.302], [2.607, 0.964, 14.992], [10.148, 6.724, 14.304], [0.381, 7.66, 16.506]]}, "structure_after_r2SCAN": {"cell_angstrom": [10.5, 10.5, 29.0], "elements": "O O Si O O O O Si O O O Si O O O Si O Si Si O O O O O O O Si O Si Si O O O Si O O Si O Si O Si O O O O Si O O Si O Si O O O O Si O O Si O O Si Si O O Si Si O Si Si O O O Hf O Hf O Hf Hf Hf Hf Hf O O O O O Hf O O O O O O O Hf O Hf O Hf O Hf O O Hf O Hf O Hf O O O Hf O O O O Hf O O O O O Hf O Hf Hf O O O Hf O Hf O O O O Hf O Hf O O O O Nb Ti O Ti Nb O O O O O O O O Nb O O Ti Nb O O O O Ti O O O", "tags": "01110110011110011111010011011001010100000110011000001100011110110000110111122212122222121112121122212221112212111122212212121121121111112222212111111111111111111111111111", "positions_angstrom": [[8.967, 6.445, 8.136], [9.286, 9.211, 14.5], [3.057, 3.749, 15.312], [4.95, 6.558, 9.832], [9.405, 0.626, 8.022], [6.014, 6.797, 12.116], [9.329, 5.0, 10.291], [9.169, 3.607, 6.267], [5.308, 5.463, 5.308], [5.77, 3.442, 13.05], [7.713, 8.79, 12.405], [6.783, 8.019, 11.341], [3.56, 7.722, 11.689], [7.286, 8.563, 7.9], [1.901, 3.538, 7.549], [0.941, 2.014, 10.847], [8.628, 0.36, 10.571], [2.031, 4.31, 8.927], [9.712, -0.034, 9.447], [3.023, 9.288, 9.613], [4.008, 9.13, 7.389], [3.599, 4.684, 9.044], [6.119, 5.39, 7.741], [0.86, 5.498, 8.81], [3.921, 0.067, 11.528], [7.9, 1.548, 12.905], [3.455, 10.267, 8.384], [1.789, 1.434, 12.085], [3.997, 9.072, 10.901], [6.698, 5.622, 6.189], [3.082, 10.198, 5.227], [0.578, 0.694, 9.959], [2.336, 0.606, 7.56], [7.804, 8.61, 14.017], [7.866, 4.524, 5.842], [2.743, 5.386, 15.232], [9.377, 0.523, 6.395], [7.292, 7.122, 5.834], [1.704, 3.716, 5.946], [3.676, 7.601, 5.093], [1.979, 0.696, 5.966], [1.401, 9.138, 13.324], [5.613, 8.92, 10.663], [3.804, 6.419, 7.273], [4.608, 0.813, 8.907], [4.257, 3.577, 12.481], [6.208, 1.001, 10.939], [8.884, 2.026, 5.943], [8.414, 7.812, 8.81], [9.402, 3.874, 7.852], [4.685, 5.792, 8.464], [0.396, 0.261, 5.818], [1.692, 3.195, 10.048], [3.231, 3.311, 13.712], [2.661, 4.949, 5.384], [9.754, 5.168, 8.757], [0.123, 4.007, 5.585], [10.177, 2.752, 11.507], [7.676, 1.436, 11.292], [3.971, 5.084, 11.943], [7.729, 7.413, 10.201], [7.172, 8.71, 6.266], [8.997, 3.826, 11.314], [4.164, 2.61, 11.16], [8.358, 9.813, 5.897], [4.127, 9.036, 5.772], [3.829, 6.07, 5.69], [2.122, 2.226, 5.39], [4.58, 6.461, 11.432], [4.686, 1.187, 10.584], [5.762, 9.239, 5.6], [9.644, 8.855, 9.176], [7.998, 4.235, 20.144], [8.181, 4.15, 17.065], [9.655, 3.494, 18.22], [4.516, 9.094, 22.212], [1.014, 5.213, 23.692], [2.763, 1.257, 23.316], [4.572, 8.031, 18.517], [8.011, 3.85, 22.222], [6.323, 5.408, 19.657], [2.764, 6.51, 23.32], [9.754, 5.26, 21.74], [8.016, 7.658, 23.747], [9.751, 0.009, 21.729], [1.013, 7.656, 23.743], [4.476, 1.436, 19.758], [1.013, 3.847, 22.218], [7.969, 9.34, 20.091], [8.528, 2.296, 15.71], [6.023, 1.488, 15.024], [6.266, 7.98, 21.931], [2.869, 3.906, 18.386], [2.762, 5.259, 21.737], [9.635, 8.765, 18.299], [1.043, 8.006, 18.478], [8.011, 2.405, 23.745], [8.013, 9.096, 22.212], [9.76, 2.734, 21.928], [9.724, 5.211, 19.597], [9.762, 7.98, 21.928], [1.012, 9.095, 22.214], [8.008, -0.037, 23.686], [0.969, 4.071, 20.048], [6.139, -0.136, 16.334], [1.021, 1.42, 19.692], [9.759, 1.259, 23.314], [6.262, 2.733, 21.931], [2.75, 0.332, 19.686], [6.265, 5.262, 21.739], [8.116, 1.262, 19.524], [6.552, 9.255, 14.72], [1.104, 2.903, 18.224], [4.442, 9.364, 20.012], [4.515, -0.04, 23.685], [2.765, 2.73, 21.926], [1.014, 2.403, 23.738], [9.716, 0.126, 19.563], [6.26, 0.01, 21.727], [4.514, 7.654, 23.743], [4.529, 6.605, 19.95], [2.764, 7.98, 21.928], [1.002, 9.361, 20.092], [6.265, 6.509, 23.325], [2.824, 1.414, 17.687], [4.672, 2.913, 18.198], [6.261, 1.256, 23.315], [8.069, 6.785, 20.092], [4.692, 4.108, 20.016], [1.005, -0.038, 23.685], [6.353, 0.36, 19.59], [6.285, 6.939, 18.212], [2.74, 5.489, 19.63], [10.52, 1.274, 14.2], [8.661, 4.459, 12.758], [1.03, 9.996, 15.715], [8.01, 5.213, 23.702], [9.762, 6.51, 23.324], [4.51, 2.402, 23.745], [4.514, 3.846, 22.219], [2.76, 0.007, 21.732], [1.582, 3.381, 15.996], [4.513, 5.212, 23.694], [8.666, 5.92, 17.851], [7.062, 2.679, 14.222], [2.755, -0.015, 16.539], [7.79, 2.952, 10.703], [7.911, 7.907, 18.743], [9.609, 0.706, 15.916], [0.823, 5.304, 17.724], [4.31, 3.34, 16.195], [7.355, 4.459, 15.108], [9.757, 4.683, 15.617], [10.396, 1.078, 17.531], [2.453, 9.468, 18.144], [4.306, 9.484, 16.53], [0.873, 6.626, 19.868], [1.609, 0.493, 13.713], [2.869, 6.96, 18.167], [7.892, 7.032, 14.379], [10.922, 8.331, 14.666], [0.976, 5.551, 15.934], [8.182, -0.198, 16.55], [5.942, 1.339, 17.736], [6.382, 9.329, 18.171], [6.363, 4.111, 17.986], [8.78, 5.495, 14.254], [3.054, 0.793, 14.823], [10.543, 6.556, 14.2], [0.939, 7.516, 16.319]]}, "run_times": ["melt and quench of 2 cells with the learned potential PET-MAD, 64 runs (170 atoms): 3,146 to 6,176 s each on 4 vCPUs (AMD EPYC, Intel Xeon).", "r²SCAN relaxation, 128 runs (170 atoms): 121 to 944 s each on 16 vCPUs (AMD EPYC, Intel Xeon).", "HSE06 single point, 4 runs (170 atoms): 525 to 1,645 s each on 16 vCPUs (AMD EPYC, Intel Xeon)."]}